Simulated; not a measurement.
{"material": "GaN with Ca on 33.3% of the cation sites and Ta on 16.7% of the cation sites, stress-free", "series": ["GaN with 16 X on cation sites and 8 Ta on cation sites, in a cell of 48 formula units, stress-free: the element X changes", "GaN with 16 Ca on cation sites and 8 X on cation sites, in a cell of 48 formula units, stress-free: the element X changes", "GaN with 2n Ca on cation sites and n Ta on cation sites, in a cell of 48 formula units, stress-free: the number n changes"], "method": "Plane-wave PAW DFT in our DFT code, with static nuclei, in a neutral periodic cell of 48 formula units, Ga24Ca16Ta8N48. Structures were searched with the learned potential PET-MAD, which also proposed the steps, and relaxed on r²SCAN+rVV10's forces at the k-point (¼, ¼, ¼). Values in r²SCAN, PBEsol and LDA are each relaxed again in that functional, on its own lattice, and HSE06's are single points on the r²SCAN+rVV10 structures. Energies, gaps and charges are taken on four k-points that include Γ, after a search for lower electronic states, which also tries spin in the main method, and in the others if the gap is narrow. A gap is between the last filled and the first empty level there, a defect's included. The smooth cutoff is centred at 570 eV, or 510 eV in HSE06. The cell's size and c/a are free, and it keeps its hexagonal shape. The cations are in one fixed quasi-random arrangement. Coordinations are Hoppe's effective ones, with their weighted bond lengths. The dopants' and vacancies' sites aren't searched again in the reversed state, so it can differ in energy. Uniform reversal is a climbing elastic band on which the columns of atoms along c are held in step. The atoms are otherwise free. A barrier is its top over the starting state. That top wasn't tested for a second unstable direction, so a lower way may lie beside it. The polarisation is half the charge that a reversal moves along c, by Berry phases. Those phases, and the images' and the reversed state's energies, are at (¼, ¼, ¼). The steepest slope is the field along c at which the band's own path would run downhill throughout. Nothing is relaxed in a field, so it only estimates the intrinsic coercive field. Real films switch by nuclei and moving walls, at lower fields. The free path holds no atoms, and its barrier depends on the cell's size. It was searched with PET-MAD, on which its way between the saddles rests. The other methods have only the saddle that is highest in the main one.", "known_errors": ["The checks against measurements give mean differences, for r²SCAN+rVV10 unless another method is named. Our marks were set beforehand. A value's is in brackets, and changes between compositions or stresses have to be within 50% of their size, with 80% going the right way.", "The polarisation, against the remanent one of AlScN, AlBN, AlYN, AlGdN, GaScN and ZnMgO films: 7% off on 15 values (mark 10%); the changes are 37% off; 6 of 6 go the right way. This met our marks.", "The steepest slope of a uniform reversal's energy against its polarisation, in stress-free cells, against alloy films' coercive fields: 4.0 times as large on 9 values (mark 50%). This missed our marks. In clamped AlScN it's 6 times. Films switch by nuclei and moving walls.", "That slope's relative changes, against those of coercive fields: the changes are 39% off; 12 of 14 go the right way. This met our marks.", "Barriers have no measured values. Other dopants weren't checked, nor the effects of vacancies.", "VASP's r²SCAN+rVV10 differs by 1% on 6 barriers (of 228 meV per formula unit on average).", "In undoped crystals, on 24 barriers (of 409 meV per formula unit on average), the differences from the RPA are 3% for r²SCAN+rVV10, 4% for r²SCAN, 8% for PBEsol, 4% for LDA and 2% for HSE06.", "The free path is searched twice, the second time harder, and the lower sound one is kept. ", "Our DFT code warns that the Berry phases' mesh is coarse, but 2×2×4 k-points changed 7 polarisations by 0.2% at most.", "Another quasi-random arrangement of the dopants changed 12 uniform barriers by 4% on average, and 19 meV per formula unit at most."], "starting_state": {"r²SCAN+rVV10": {"a_A": 3.464, "c_A": 5.309, "c_over_a": 1.533, "mean_u": 0.39, "least_and_most_buckling_of_a_column_A": [0.21, 0.9], "volume_per_cation_site_A3": 27.59, "by_element": {"Ga": {"coordination": 3.6, "bond_A": 1.952, "bader_charge_e": 1.6}, "Ta": {"coordination": 3.9, "bond_A": 1.956, "bader_charge_e": 2.46}, "Ca": {"coordination": 3.9, "bond_A": 2.3, "bader_charge_e": 1.45}, "N": {"coordination": 3.1, "bond_A": 1.991, "bader_charge_e": -1.69}}}, "gap_eV": {"r²SCAN+rVV10": 1.31, "HSE06": 2.05}}, "uniform_reversal": {"by the layered hexagonal structure": {"motion": "Each buckled layer flattens, and buckles the other way.", "barrier_meV_per_formula_unit": {"r²SCAN+rVV10": 109.9, "r²SCAN": 123.4, "PBEsol": 92.0, "LDA": 91.0, "HSE06": 121.8}, "polarisation_uC_per_cm2": {"r²SCAN+rVV10": 108.0, "r²SCAN": 108.1, "PBEsol": 108.3, "LDA": 111.2}, "steepest_slope_as_a_field_there_and_back_MV_per_cm": {"r²SCAN+rVV10": [12.9, 16.7], "r²SCAN": [15.9, 17.8], "PBEsol": [12.2, 14.3], "LDA": [12.0, 13.3]}, "reversed_state's_energy_meV_per_formula_unit": {"r²SCAN+rVV10": -15.8, "r²SCAN": -13.8, "PBEsol": -15.0, "LDA": -6.0}, "r²SCAN+rVV10": {"anions'_mean_travel_against_the_cations_A": 1.184, "effective_charge_of_an_anion_over_that_travel_e": -3.14, "images": {"charge_switched_uC_per_cm2": [0.0, 4.7, 12.3, 22.4, 36.1, 53.6, 76.5, 109.0, 132.5, 155.4, 173.4, 188.3, 199.8, 208.0, 212.9, 214.8, 215.4, 216.0], "energy_meV_per_formula_unit": [0.0, 5.6, 22.4, 42.2, 59.8, 78.1, 98.4, 109.6, 105.2, 94.9, 79.9, 57.9, 30.6, 7.4, -5.5, -10.8, -12.3, -15.8], "largest_force_left_eV_per_A": 0.08}}, "top": {"r²SCAN+rVV10": {"a_A": 3.669, "c_A": 4.524, "c_over_a": 1.233, "mean_u": 0.5026, "least_and_most_buckling_of_a_column_A": [-0.06, 0.11], "volume_per_cation_site_A3": 26.37, "by_element": {"Ga": {"coordination": 4.0, "bond_A": 2.005, "bader_charge_e": 1.62}, "Ta": {"coordination": 4.4, "bond_A": 2.019, "bader_charge_e": 2.51}, "Ca": {"coordination": 4.7, "bond_A": 2.325, "bader_charge_e": 1.44}, "N": {"coordination": 3.7, "bond_A": 2.063, "bader_charge_e": -1.71}}}, "gap_eV": {"r²SCAN+rVV10": 1.66, "HSE06": 2.38}}}}, "lowest_free_path_found": {"search": "PET-MAD relaxed 10 paths, towards 1 reversed state. The one that was kept, by its r²SCAN+rVV10 top, began as the route by the layered hexagonal structure, taken by single columns. It has 15 high summits in PET-MAD, of which r²SCAN+rVV10 refined 2.", "barrier_meV_per_formula_unit": {"r²SCAN+rVV10": 31.7, "r²SCAN": 31.0, "PBEsol": 26.6, "LDA": 36.8, "HSE06": 27.6}, "r²SCAN+rVV10": {"barrier_eV_per_cell": 1.52, "barrier_over_the_lowest_uniform_one": 0.29, "columns_at_the_top": {"under a fifth of the way": 8, "on their way": 1, "over four fifths of the way": 15}}, "top": {"r²SCAN+rVV10": {"a_A": 3.487, "c_A": 5.267, "c_over_a": 1.51, "mean_u": 0.528, "least_and_most_buckling_of_a_column_A": [-0.83, 0.75], "volume_per_cation_site_A3": 27.74, "by_element": {"Ga": {"coordination": 3.6, "bond_A": 1.96, "bader_charge_e": 1.6}, "Ta": {"coordination": 3.9, "bond_A": 1.959, "bader_charge_e": 2.46}, "Ca": {"coordination": 4.0, "bond_A": 2.299, "bader_charge_e": 1.45}, "N": {"coordination": 3.2, "bond_A": 1.998, "bader_charge_e": -1.69}}}, "gap_eV": {"r²SCAN+rVV10": 1.48, "HSE06": 2.24}}}, "changes": {"from": "GaN, stress-free", "the barrier to uniform reversal by the layered hexagonal structure, in meV per formula unit": {"r²SCAN+rVV10": -380.3, "r²SCAN": -372.0, "PBEsol": -376.1, "LDA": -396.0, "HSE06": -367.9, "methods_agree_on_the_sign": "yes"}, "the barrier on the lowest free path found, in meV per formula unit": {"r²SCAN+rVV10": -94.5, "r²SCAN": -89.0, "PBEsol": -91.9, "LDA": -89.8, "HSE06": -88.8, "methods_agree_on_the_sign": "yes"}, "the polarisation that reverses by the layered hexagonal structure, in μC/cm²": {"r²SCAN+rVV10": -26.2, "r²SCAN": -25.4, "PBEsol": -25.4, "LDA": -25.4, "methods_agree_on_the_sign": "yes"}}, "r²SCAN+rVV10_structure_at_the_top_by_the_layered_hexagonal_structure": {"cell_A": [[11.007, 0.0, 0.0], [0.0, 12.71, 0.0], [0.0, 0.0, 9.049]], "fractional_positions": {"Ga": "0.9931 0.0171 0.9570; 0.1548 0.2418 0.9683; 0.9879 0.0029 0.4742; 0.1679 0.2461 0.4730; 0.9950 0.1741 0.7089; 0.1438 0.4124 0.7214; 0.9990 0.6623 0.2317; 0.9903 0.4667 0.4694; 0.9633 0.6413 0.7185; 0.3384 0.1550 0.2095; 0.5046 0.4489 0.2228; 0.5010 0.2544 0.4633; 0.5118 0.9176 0.2144; 0.5432 0.9479 0.7192; 0.8356 0.2484 0.9608; 0.6840 0.0065 0.4796; 0.8287 0.2454 0.4828; 0.6690 0.1754 0.7291; 0.8323 0.4069 0.7170; 0.6713 0.4843 0.9723; 0.8416 0.9127 0.2210; 0.6753 0.4846 0.4727; 0.8310 0.7471 0.4802; 0.6756 0.6360 0.7227", "Ta": "0.9958 0.1600 0.2386; 0.1574 0.7665 0.4843; 0.1655 0.9449 0.7278; 0.3254 0.1818 0.7263; 0.3311 0.6806 0.2153; 0.3264 0.6657 0.7371; 0.6650 0.1532 0.2256; 0.6771 0.6629 0.2290", "Ca": "0.1653 0.4044 0.2211; 0.9893 0.4936 0.9750; 0.1451 0.7687 0.9676; 0.1643 0.9341 0.2168; 0.3528 0.0009 0.9634; 0.5058 0.2576 0.9816; 0.3536 0.0080 0.4685; 0.4954 0.4309 0.7199; 0.3192 0.4956 0.9776; 0.5204 0.7425 0.9527; 0.3189 0.4992 0.4745; 0.5139 0.7514 0.4910; 0.6920 0.0018 0.9616; 0.8262 0.4074 0.2214; 0.8384 0.7452 0.9653; 0.8434 0.9080 0.7168", "N": "0.9809 0.0135 0.2392; 0.1715 0.2109 0.2269; 0.9963 0.1693 0.4713; 0.1462 0.3945 0.4859; 0.0063 0.0217 0.7058; 0.1556 0.2452 0.7139; 0.9943 0.1697 0.9786; 0.1532 0.3887 0.9594; 0.9966 0.5165 0.2560; 0.1573 0.7433 0.2468; 0.0042 0.6983 0.5199; 0.1449 0.9225 0.4778; 0.9852 0.4886 0.6881; 0.2045 0.7906 0.7144; 0.0050 0.6595 0.9231; 0.1502 0.9500 0.9426; 0.3635 0.9971 0.2181; 0.5012 0.2128 0.2337; 0.3344 0.1930 0.4885; 0.5111 0.4076 0.4415; 0.3110 0.0303 0.7155; 0.5035 0.2374 0.7124; 0.3174 0.1817 0.9531; 0.5112 0.4323 0.0046; 0.3409 0.5331 0.2265; 0.5084 0.7548 0.2286; 0.3147 0.6875 0.4725; 0.5352 0.9283 0.5148; 0.2861 0.5200 0.7249; 0.4985 0.6665 0.7275; 0.3253 0.6810 0.9840; 0.5210 0.9131 0.9173; 0.6647 0.9945 0.2339; 0.8362 0.2256 0.2317; 0.6756 0.1701 0.4562; 0.8278 0.3964 0.4828; 0.6919 0.0298 0.7116; 0.8344 0.2454 0.7198; 0.6883 0.1757 0.0024; 0.8150 0.3980 0.9594; 0.6624 0.5100 0.2454; 0.8434 0.7431 0.2399; 0.6876 0.6514 0.4521; 0.8359 0.9172 0.4491; 0.6854 0.4888 0.7072; 0.8087 0.7284 0.7058; 0.6809 0.6343 0.0048; 0.8706 0.9189 0.9963"}}, "run_times": ["one route's r²SCAN+rVV10 relaxations and elastic bands in our DFT code, with starts and steps from PET-MAD (96 atoms): 2,332 s on 8 vCPUs (Intel Xeon).", "a search for paths with PET-MAD, and its r²SCAN+rVV10 saddles in our DFT code, 2 runs (96 atoms): 2,556 to 4,657 s each on 16 vCPUs (AMD EPYC, Intel Xeon).", "r²SCAN+rVV10 single points in our DFT code, with a search for lower electronic states and Bader charges (96 atoms): 2,110 s on 8 vCPUs (Intel Xeon).", "the phases, bands and saddle relaxed again in r²SCAN, in our DFT code, with steps from PET-MAD (96 atoms): 2,065 s on 8 vCPUs (Intel Xeon).", "r²SCAN single points in our DFT code, with a search for lower electronic states (96 atoms): 573 s on 8 vCPUs (Intel Xeon).", "the phases, bands and saddle relaxed again in PBEsol, in our DFT code, with steps from PET-MAD (96 atoms): 1,628 s on 8 vCPUs (Intel Xeon).", "PBEsol single points in our DFT code, with a search for lower electronic states (96 atoms): 295 s on 8 vCPUs (Intel Xeon).", "the phases, bands and saddle relaxed again in LDA, in our DFT code, with steps from PET-MAD (96 atoms): 4,177 s on 8 vCPUs (Intel Xeon).", "LDA single points in our DFT code, with a search for lower electronic states (96 atoms): 260 s on 8 vCPUs (Intel Xeon).", "HSE06 single points in our DFT code, with a search for lower electronic states (96 atoms): 6,440 s on 16 vCPUs (Intel Xeon).", "r²SCAN+rVV10 single points in our DFT code, with a search for lower electronic states and Berry phases (96 atoms): 2,667 s on 8 vCPUs (Intel Xeon).", "r²SCAN single points in our DFT code, with a search for lower electronic states and Berry phases (96 atoms): 1,582 s on 8 vCPUs (Intel Xeon).", "PBEsol single points in our DFT code, with a search for lower electronic states and Berry phases (96 atoms): 546 s on 8 vCPUs (Intel Xeon).", "LDA single points in our DFT code, with a search for lower electronic states and Berry phases (96 atoms): 915 s on 8 vCPUs (Intel Xeon)."]}